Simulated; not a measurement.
{"property": "capture of carriers at a defect's level", "host": "wurtzite GaN", "formula": "GaN", "space_group": "P6_3mc", "defect": "In on a site of Ga next to a vacancy of N", "symbol": "In_Ga–v_N", "level": "(+2/+1)", "series": ["Capture at the levels of In_Ga–v_N in wurtzite GaN", "Capture at the (+2/+1) level of In_Ga in wurtzite GaN, alone and with a neighbouring defect", "Capture at the (+2/+1) level of v_N in wurtzite GaN, alone and with a neighbouring defect"], "method": "Every value is calculated by DFT, and not measured, in our plane-wave PAW DFT code. Each is under its method's name: the screened hybrid HSE06; DD-r²SCAN, which is r²SCAN with a share of 1/ε∞ = 0.184 of unscreened exact exchange; the middle-range hybrid HISS; or plain r²SCAN, whose gap is too narrow. The cell has 156 sites, on r²SCAN's lattice, with one mean-value k-point and smooth cutoffs centred on 480 eV (HSE06 and HISS) and 510 eV (DD-r²SCAN and r²SCAN). Each charge's start came from a search of many sites, shapes and spins in r²SCAN and HSE06, on an earlier build. HSE06 relaxed those starts. To find two states that a downhill path joins, one charge's structure is then given the other charge and relaxed. Each method relaxed both states at those spins, and followed each along the line through the minima, with closed shells kept unpolarised. Lower electronic states were searched for at both minima's structures, and not at the other points. The points take a looser SCF tolerance than the default, which moved a test's energy by under 0.2 meV. Where the carrier leaves its orbital on the defect, the difference of the two curves is extended as a straight line. Levels have Kumagai and Oba's correction (Phys. Rev. B 89, 195205), and count from that method's own band edges. The ions beyond the cell are added, as a second vibration that a point charge displaces, to the relaxation energies, Huang–Rhys factors, light, barriers and cross-sections. Cross-sections follow Alkauskas, Yan and Van de Walle (Phys. Rev. B 90, 075202), on each method's anharmonic curves. All take HSE06's electron–phonon coupling with the bands within 26 meV of the edge, uncorrected for the cell's charge, and a point charge's Sommerfeld factor at HSE06's harmonic mean mass. That analysis is by our own code. There is no spin–orbit coupling, dispersion term, vibrational entropy or narrowing of the gap by vibrations.", "lab_check": {"result": "This kind missed most of the marks that were set before it was compared with measurements. Only its levels passed. The figures are HSE06's, mostly for Si, Ge and GaN, and no gate oxide or silicon nitride was checked.", "levels": "Passed in HSE06 and DD-r²SCAN, and missed in the other two. 55 of 57 were found, and missed by 0.13 eV on average (10% of the gap), and by up to 0.67. DD-r²SCAN's missed by 0.13, HISS's by 0.18 and r²SCAN's by 0.28. Differences within a host missed by 0.14 eV, which is 90% of their mean size, though those over 0.2 eV had the right sign in 93% of pairs. The only three in oxides (Ga₂O₃ and ZnO) were all about 0.4 eV too shallow (34 to 71% of their depth). HSE06's gaps of GaN and AlN are 8% too narrow, and the other hybrids' 5 to 16% too wide. Oxides' gaps may be further off.", "relaxation_energies": "Missed. 20 were too large by 0.17 eV on average (53% of the measured mean), as an offset and not a factor, and the other hybrids' were larger still. In GaN about 0.07 eV of that comes from how the measured ones are defined. Changes within a host were good to 28%, and those over 0.1 eV had the right sign in 96% of pairs. Ten phonon energies were 37% too low, largely as they leave out the ions beyond the cell.", "light": "Missed. All 16 energies were too low, by 0.45 eV on average (17%; DD-r²SCAN's missed by 12% and HISS's by 11%) and by up to 1.3 in ZnO, though changes over 0.2 eV within a host all had the right sign. Ten widths in GaN were within 11% on average, but their order was unreliable.", "cross_sections": "Missed badly. 30 of 44 got a value. The 16 that release under three times their relaxation energy were off by a median factor of 10, and by up to 10⁵. The other 14 were off by a median factor of about 6,000, and by up to 10¹⁰ or more, nearly all too low, as were all 7 at attractive centres.", "barriers": "Missed. The cross-sections' own had a value for only 11, which missed by 0.02 eV on average, or as much as their size. Of the 16 classical barriers on the curves, 8 were under 0.1 eV, and the rest were 0.12 to 2.3 eV. So a high barrier or a small cross-section here doesn't show that the real capture is slow."}, "known_error": "A random sample, of 69 levels of 25 defects, was repeated in HSE06 in a cell about twice as large, at one k-point. In gaps over 2 eV the levels moved by 0.3% of the gap on average, the relaxation energies by 1.5% of their mean and the barriers by 5% of theirs. In narrower gaps those were 1.3%, 7% and 27%, the last mostly in a few cases. Cross-sections typically moved under twofold, but at worst by over 10⁵ (in Ge). By the later, fuller set of those repeats, about one in nine distances between the minima, and one in seven Huang–Rhys factors, moved by 10% or more. Searching 26 crossings in all coordinates changed their barriers by about 20% of their mean, and lowered 5 by over 0.1 eV. In a small cell, VASP's HSE06 repeated 172 sums of the two relaxation energies to 0.3% of their mean in the wider gaps, and to 0.5% in the narrower. In one more it ended in another electronic state, and was 55% higher. A barrier that rests on an extended curve is rough. Searching 61 defects again, with three times the random moves, found a lower state at 7 of their 183 stable charges (4%).", "definitions": "Q is the mass-weighted distance along the straight line from the higher charge's minimum (x = 0) to the lower's (x = 1). A charge's relaxation energy is its energy at the other's structure above its own minimum. Its phonon energy is from the cell's curvature along Q about that minimum, and its Huang–Rhys factor counts the phonons in its relaxation. A barrier on the curves is the least classical energy at which the two states meet, with the carrier at its band's edge. Tunnelling or a crossing off the line can make a real activation energy far lower, and a repulsive centre's field adds to it. Marcus's is (released − λ)²/4λ, for the mean relaxation energy λ, where the two are within twofold. A capture is inverted if it releases more than the final charge's relaxation energy. Light's energies are vertical ones, between the level and that band's edge. They're given where they lie in the gap and both charges keep the carrier on the defect, and don't show that it glows. A width is at half height, for a Gaussian. It takes one vibration along the line for all those in the cell, and so is narrower than they would give wherever soft and stiff ones both take part. A cross-section is for direct capture by many phonons alone, into one final structure, and is the coefficient over √(3kT/m), with the density-of-states mass. It leaves out capture through excited or hydrogen-like states, other vibrations, Auger capture and light, so a real one can be far larger. The carrier is taken to be in its band, though many oxides trap holes by themselves. A host's atom between the sites, with an empty site beside it, has sometimes just swung aside by about 1 Å, with its bonds whole. A small v is a vacancy.", "notes_with_values_in_HSE06_unless_they_name_another_method": ["Some of these results are doubtful; see the notes after them."], "band_gap_eV": {"HSE06": 3.21, "DD-r²SCAN": 3.69, "HISS": 4.06, "r²SCAN": 2.36}, "level_above_valence_band_eV": {"HSE06": 0.08, "DD-r²SCAN": 0.34, "HISS": 0.49, "r²SCAN": -0.42}, "distance_between_the_minima_u½Å": {"HSE06": 3.33, "DD-r²SCAN": 3.39, "HISS": 3.53, "r²SCAN": 3.04}, "longest_move_of_an_atom_Å": {"HSE06": 0.19, "DD-r²SCAN": 0.19, "HISS": 0.21, "r²SCAN": 0.17}, "part_of_each_relaxation_energy_from_ions_beyond_the_cell_eV": 0.14, "states": [{"charge": 2, "net_spin_μB": 1, "structure_in_HSE06": "One In lies on a 4-fold site of Ga, with 3 N at 2.10 to 2.11 Å. A 4-fold site of N is empty, 1.84 Å from the In.", "relaxation_is_a_rough_one_from_an_extended_curve_in": "r²SCAN", "relaxation_energy_eV": {"HSE06": 0.66, "DD-r²SCAN": 0.69, "HISS": 0.79, "r²SCAN": 0.54}, "phonon_energy_meV": {"HSE06": 20, "DD-r²SCAN": 20, "HISS": 21, "r²SCAN": 18}, "Huang_Rhys_factor": {"HSE06": 28.0, "DD-r²SCAN": 29.0, "HISS": 33.0, "r²SCAN": 23.0}}, {"charge": 1, "net_spin_μB": 0, "structure_in_HSE06": "One In lies on a 4-fold site of Ga, with 3 N at 2.14 to 2.15 Å. A 4-fold site of N is empty, 1.65 Å from the In.", "relaxation_energy_eV": {"HSE06": 0.81, "DD-r²SCAN": 0.84, "HISS": 0.92, "r²SCAN": 0.69}, "phonon_energy_meV": {"HSE06": 24, "DD-r²SCAN": 24, "HISS": 24, "r²SCAN": 23}, "Huang_Rhys_factor": {"HSE06": 30.0, "DD-r²SCAN": 31.0, "HISS": 34.0, "r²SCAN": 25.0}}], "electron_capture": {"reaction": "In_Ga–v_N(+2) + e⁻ → In_Ga–v_N(+1)", "centre": "attractive", "energy_released_eV": {"HSE06": 3.13, "DD-r²SCAN": 3.35, "HISS": 3.57, "r²SCAN": 2.79}, "barrier_rests_on_an_extended_curve_in": "HISS", "Marcus's_barrier_eV": {"HSE06": 1.95, "DD-r²SCAN": 2.19, "HISS": 2.14, "r²SCAN": 1.91}, "emitted_light_eV": {"HSE06": 2.32, "DD-r²SCAN": 2.51, "HISS": 2.65, "r²SCAN": 2.1}, "its_width_at_0_K_eV": {"HSE06": 0.4, "DD-r²SCAN": 0.4, "HISS": 0.41, "r²SCAN": 0.38}, "doubts_on_the_cross_section": "In HSE06 the capture releases over three times its relaxation energy, where one vibration gives far too little, and other routes usually take over. An attractive centre often captures much faster through its hydrogen-like states.", "direct_multiphonon_cross_section_at_300_K_cm²": {"HSE06": "under 1e-24", "DD-r²SCAN": "under 1e-24", "HISS": "under 1e-24", "r²SCAN": "under 1e-24"}, "in_HSE06": {"coupling_eV_per_u½Å": 0.055, "coupling_taken_at": "In_Ga–v_N(+1)", "Sommerfeld_factor_at_300_K": 15.0}}, "hole_capture": {"reaction": "In_Ga–v_N(+1) + h⁺ → In_Ga–v_N(+2)", "centre": "repulsive", "energy_released_eV": {"HSE06": 0.08, "DD-r²SCAN": 0.34, "HISS": 0.49, "r²SCAN": -0.42}, "barrier_on_the_curves_eV": {"DD-r²SCAN": 0.05, "HISS": 0.03}, "Marcus's_barrier_eV": {"HSE06": 0.14, "DD-r²SCAN": 0.06, "HISS": 0.04, "r²SCAN": 0.44}, "absorbed_light_that_frees_the_carrier_eV": {"HSE06": 0.9, "DD-r²SCAN": 1.18, "HISS": 1.41, "r²SCAN": 0.27}, "direct_multiphonon_cross_section_at_300_K_cm²": {"HSE06": 3.7e-21, "DD-r²SCAN": 1.8e-19, "HISS": 4e-19, "r²SCAN": "under 1e-24"}, "its_range_among_the_hybrids_in_decades": 2.0, "in_HSE06": {"coupling_eV_per_u½Å": 0.0027, "coupling_taken_at": "In_Ga–v_N(+2)", "Sommerfeld_factor_at_300_K": 0.0056, "coefficient_at_300_K_cm³_per_s": 3.7e-14, "cross_section_cm²": {"150 K": 2.2e-23, "450 K": 2.9e-20}, "its_activation_energy_near_300_K_eV": 0.15}}, "agreement_between_methods": {"the_level_lies": {"in the gap's lower half": "HSE06, DD-r²SCAN and HISS", "outside the gap": "r²SCAN"}, "the_lower_barrier_on_the_curves_is": {"the hole's": "HSE06, DD-r²SCAN, HISS and r²SCAN"}, "the_electron's_capture_is": {"inverted": "HSE06, DD-r²SCAN, HISS and r²SCAN"}, "the_hole's_capture_is": {"not inverted": "HSE06, DD-r²SCAN, HISS and r²SCAN"}, "range_of_λ_among_the_hybrids_as_percent_of_its_mean": 16}, "atoms_in_HSE06": {"orbital_that_takes_the_carrier": "By Löwdin's projections at x = 0.5 and one k-point, which can make like atoms differ, it has 21% on In1 (mostly p), 10% on Ga2 (mostly p), 10% on Ga1 (mostly p) and 7% on Ga3 (mostly p), and 7% on the half of the atoms that is furthest from the defect.", "bonds_and_near_distances_that_change_most_Å_from_+2_to_+1": ["Ga3–In1 3.379 → 3.083", "Ga2–In1 3.317 → 3.029", "Ga1–In1 3.317 → 3.030", "N2–In1 2.097 → 2.141", "N1–In1 2.096 → 2.141", "N3–In1 2.108 → 2.151", "Ga2–N5 1.885 → 1.917", "Ga1–N4 1.885 → 1.916", "Ga2–N6 1.892 → 1.922"], "shortest_distances_between_a_vacancy's_neighbours_Å": ["Ga–In 3.32 → 3.03 (3.18 in the perfect crystal)", "Ga–In 3.32 → 3.03 (3.18 in the perfect crystal)", "Ga–In 3.38 → 3.08 (3.18 in the perfect crystal)", "Ga–Ga 3.62 → 3.35 (3.18 in the perfect crystal)", "Ga–Ga 3.69 → 3.41 (3.18 in the perfect crystal)", "Ga–Ga 3.69 → 3.41 (3.18 in the perfect crystal)"], "columns": "atom | place at x = 0, in Å from the defect's middle | move to x = 1, in Å | moments at x = 0 and 1, in μB | Bader charges likewise", "nearest_atoms": ["In1 | 0.00 -0.87 0.30 | 0.00 0.18 -0.06 | 0.24 0.00 | 1.20 1.00", "N1 | -1.70 -1.91 -0.35 | 0.03 0.01 0.01 | 0.04 0.00 | -1.64 -1.66", "N2 | 1.70 -1.92 -0.35 | -0.03 0.01 0.01 | 0.04 0.00 | -1.64 -1.66", "N3 | 0.00 -0.94 2.40 | 0.00 0.00 -0.03 | 0.04 0.00 | -1.64 -1.66", "Ga1 | -1.81 1.91 0.43 | 0.14 -0.08 -0.05 | 0.10 0.00 | 1.49 1.42", "Ga2 | 1.81 1.90 0.44 | -0.14 -0.08 -0.05 | 0.10 0.00 | 1.49 1.42", "Ga3 | 0.00 0.86 -2.60 | 0.00 0.00 0.18 | 0.08 0.00 | 1.54 1.47", "N4 | -3.19 0.86 -0.30 | 0.01 0.00 0.01 | 0.03 0.00 | -1.66 -1.67", "N5 | 3.20 0.86 -0.30 | -0.01 0.00 0.00 | 0.03 0.00 | -1.66 -1.67", "N6 | 1.59 1.79 2.31 | -0.01 0.00 -0.01 | 0.03 0.00 | -1.66 -1.67"]}, "curves_in_HSE06": {"columns": "x | Q in u½Å | the cell's energy in eV above its own minimum, of In_Ga–v_N(+2) | of In_Ga–v_N(+1). Brackets mark a point that the curve leaves out, as one charge's electrons are changing their state there or before it, and a dash one that wasn't obtained.", "points": ["-2.35 | -7.83 | 2.586 | (5.717)", "-1.70 | -5.65 | 1.388 | 4.064", "-1.09 | -3.63 | 0.591 | 2.620", "-0.52 | -1.73 | 0.137 | 1.466", "0.00 | 0.00 | 0.000 | 0.670", "0.25 | 0.83 | 0.032 | 0.386", "0.50 | 1.66 | 0.130 | 0.176", "0.75 | 2.50 | 0.293 | 0.045", "1.00 | 3.33 | 0.514 | 0.000", "1.44 | 4.80 | (0.742) | 0.153", "1.87 | 6.22 | – | 0.619", "2.28 | 7.60 | – | 1.423", "2.70 | 8.98 | – | 2.631"]}, "host_crystal": {"primitive_cell_Å": ["3.1839 0.0000 0.0000", "-1.5920 2.7574 0.0000", "0.0000 0.0000 5.1846"], "supercell_matrix": [[3, -1, 1], [-2, -3, 2], [1, -2, -2]], "nearest_image_Å": 12.6, "means_over_directions_in_r²SCAN": {"optical_permittivity": 5.43, "static_permittivity": 9.95, "mean_longitudinal_optical_phonon_meV": 91}, "masses_of_one_band_and_valley_in_HSE06": {"electron": {"density_of_states": 0.2, "harmonic_mean": 0.2}, "hole": {"density_of_states": 1.4, "harmonic_mean": 0.51}}}, "notes_on_the_results": {"notes_with_values_in_HSE06_unless_they_name_another_method": ["In r²SCAN the level lies outside the gap, so one of the two charges would give up its carrier to a band."]}, "run_times": ["HSE06 relaxation and search for lower electronic states in our DFT code, 3 runs (155 atoms): 19 to 22 s each on one H100.", "HSE06 in our DFT code: both charges' relaxations, the points of both curves, and the searches for lower electronic states (155 atoms): 184 s on one H100.", "HSE06 relaxation of the perfect supercell, and band edges in the primitive cell, in our DFT code (156 atoms): 19 s on one H200.", "HSE06 electron–phonon couplings with the band edges in our DFT code (155 atoms): 120 s on one H100.", "DD-r²SCAN in our DFT code: both charges' relaxations, the points of both curves, and the searches for lower electronic states (155 atoms): 281 s on one H100.", "DD-r²SCAN relaxation of the perfect supercell, and band edges in the primitive cell, in our DFT code (156 atoms): 17 s on one H200.", "HISS in our DFT code: both charges' relaxations, the points of both curves, and the searches for lower electronic states (155 atoms): 188 s on one H100.", "HISS relaxation of the perfect supercell, and band edges in the primitive cell, in our DFT code (156 atoms): 28 s on one H200.", "r²SCAN in our DFT code: both charges' relaxations, the points of both curves, and the searches for lower electronic states (155 atoms): 478 s on 32 vCPUs (AMD EPYC).", "r²SCAN relaxation of the perfect supercell, and band edges in the primitive cell, in our DFT code (156 atoms): 12 s on one H200."]}